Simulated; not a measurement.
{"formula": "CsTlSiF6", "space_group": "P312", "property": "Bader charges", "method": {"name": "r²SCAN, with Bader's analysis of the density", "program": "our DFT code", "known_error": "In our tests on over 100 crystals, our DFT code's and VASP's mean charges of an element differed by 0.01 e in the median, and by about 0.3 e at most, in perchlorates, where our DFT code's match a calculation with all the electrons."}, "notes": ["A Bader charge is not an oxidation state: in a salt it's usually smaller, and in an alloy it also counts how the atoms share the space.", "Our own script averages the atoms' charges, and gives any maximum of the density on a bond between two like atoms of a non-metal or metalloid to those atoms.", "The values leave out spin–orbit coupling.", "The remaining notes are on the crystal's structure and ground state.", "Without spin–orbit coupling, the gap in r²SCAN of a halide of Tl or Pb is typically about 10% too narrow.", "With spin–orbit coupling a gap in r²SCAN is usually too narrow, so it needn't be nearer the real one than the gap without."], "values": {"mean_charges_e": {"Cs": 0.95, "Tl": 0.9, "Si": 3.41, "F": -0.88}, "mean_basin_volumes_Å3": {"Cs": 39.3, "Tl": 32.5, "Si": 2.3, "F": 16.2}}, "structure": {"cell": {"a": 6.299, "c": 5.408}, "sites": [["Cs", "1a", 0, 0, 0], ["Tl", "1d", "1/3", "2/3", 0.5], ["Si", "1f", "2/3", "1/3", 0.5], ["F", "6l", 0.4452, 0.1134, 0.6812]], "relaxed_in": "r²SCAN", "starting_structure": "a calculated one from the Alexandria database"}, "ground_state": {"method": "r²SCAN", "program": "our DFT code", "energy_above_hull_meV_per_atom": 65, "magnetic_order": "none"}, "notes_on_the_results": {"notes": ["The basins leave out 8% of the cell, where the density is under 0.001 electrons per bohr³."]}, "run_times": {"this_property": ["Our DFT code, r²SCAN single point with Bader charges (9 atoms, 252 k-points): 27 s on 4 vCPUs (Intel Xeon)."]}}